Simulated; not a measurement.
{"property": "capture of carriers at a defect's level", "host": "zinc-blende GaAs", "formula": "GaAs", "space_group": "F-43m", "defect": "Pd on a site of Ga", "symbol": "Pd_Ga", "level": "(0/-1)", "series": ["Capture at the levels of Pd_Ga in zinc-blende GaAs", "Capture at the (0/-1) level of Pd_Ga in zinc-blende GaAs, alone and with a neighbouring defect", "Capture at the (0/-1) level of defects on a site of Ga in zinc-blende GaAs", "Capture at the (0/-1) level of Pd on a cation's site, in several hosts"], "method": "Every value is calculated by DFT, and not measured, in our plane-wave PAW DFT code. Each is under its method's name: the screened hybrid HSE06; DD-r²SCAN, which is r²SCAN with a share of 1/ε∞ = 0.086 of unscreened exact exchange; the middle-range hybrid HISS; or plain r²SCAN, whose gap is too narrow. The cell has 216 sites, on r²SCAN's lattice, with one mean-value k-point and smooth cutoffs centred on 360 eV (HSE06 and HISS) and 390 eV (DD-r²SCAN and r²SCAN). The defect's runs and the band edges take large frozen cores for As. Each charge's start came from a search of many sites, shapes and spins in r²SCAN and HSE06. HSE06 relaxed those starts. To find two states that a downhill path joins, one charge's structure is then given the other charge and relaxed. Each method relaxed both states at those spins, and followed each along the line through the minima, with closed shells kept unpolarised. Lower electronic states were searched for at both minima's structures, and not at the other points. The points take a looser SCF tolerance than the default, which moved a test's energy by under 0.2 meV. Where the carrier leaves its orbital on the defect, the difference of the two curves is extended as a straight line. Levels have Kumagai and Oba's correction (Phys. Rev. B 89, 195205), and count from that method's own band edges. The ions beyond the cell are added, as a second vibration that a point charge displaces, to the relaxation energies, Huang–Rhys factors, light, barriers and cross-sections. Cross-sections follow Alkauskas, Yan and Van de Walle (Phys. Rev. B 90, 075202), on each method's anharmonic curves. All take HSE06's electron–phonon coupling with the bands within 26 meV of the edge, uncorrected for the cell's charge, and a point charge's Sommerfeld factor at HSE06's harmonic mean mass. That analysis is by our own code. There is no spin–orbit coupling, dispersion term, vibrational entropy or narrowing of the gap by vibrations.", "lab_check": {"result": "This kind missed most of the marks that were set before it was compared with measurements. Only its levels passed. The figures are HSE06's, mostly for Si, Ge and GaN, and no gate oxide or silicon nitride was checked.", "levels": "Passed in HSE06 and DD-r²SCAN, and missed in the other two. 55 of 57 were found, and missed by 0.13 eV on average (10% of the gap), and by up to 0.67. DD-r²SCAN's missed by 0.13, HISS's by 0.18 and r²SCAN's by 0.28. Differences within a host missed by 0.14 eV, which is 90% of their mean size, though those over 0.2 eV had the right sign in 93% of pairs. The only three in oxides (Ga₂O₃ and ZnO) were all about 0.4 eV too shallow (34 to 71% of their depth). HSE06's gaps of GaN and AlN are 8% too narrow, and the other hybrids' 5 to 16% too wide. Oxides' gaps may be further off.", "relaxation_energies": "Missed. 20 were too large by 0.17 eV on average (53% of the measured mean), as an offset and not a factor, and the other hybrids' were larger still. In GaN about 0.07 eV of that comes from how the measured ones are defined. Changes within a host were good to 28%, and those over 0.1 eV had the right sign in 96% of pairs. Ten phonon energies were 37% too low, largely as they leave out the ions beyond the cell.", "light": "Missed. All 16 energies were too low, by 0.45 eV on average (17%; DD-r²SCAN's missed by 12% and HISS's by 11%) and by up to 1.3 in ZnO, though changes over 0.2 eV within a host all had the right sign. Ten widths in GaN were within 11% on average, but their order was unreliable.", "cross_sections": "Missed badly. 30 of 44 got a value. The 16 that release under three times their relaxation energy were off by a median factor of 10, and by up to 10⁵. The other 14 were off by a median factor of about 6,000, and by up to 10¹⁰ or more, nearly all too low, as were all 7 at attractive centres.", "barriers": "Missed. The cross-sections' own had a value for only 11, which missed by 0.02 eV on average, or as much as their size. Of the 16 classical barriers on the curves, 8 were under 0.1 eV, and the rest were 0.12 to 2.3 eV. So a high barrier or a small cross-section here doesn't show that the real capture is slow."}, "known_error": "A random sample, of 69 levels of 25 defects, was repeated in HSE06 in a cell about twice as large, at one k-point. In gaps over 2 eV the levels moved by 0.3% of the gap on average, the relaxation energies by 1.5% of their mean and the barriers by 5% of theirs. In narrower gaps those were 1.3%, 7% and 27%, the last mostly in a few cases. Cross-sections typically moved under twofold, but at worst by over 10⁵ (in Ge). By the later, fuller set of those repeats, about one in nine distances between the minima, and one in seven Huang–Rhys factors, moved by 10% or more. Searching 26 crossings in all coordinates changed their barriers by about 20% of their mean, and lowered 5 by over 0.1 eV. In a small cell, VASP's HSE06 repeated 172 sums of the two relaxation energies to 0.3% of their mean in the wider gaps, and to 0.5% in the narrower. In one more it ended in another electronic state, and was 55% higher. A barrier that rests on an extended curve is rough. Searching 47 defects again, with three times the random moves, found a state that was over 0.1 eV lower at 5 of their 154 stable charges (3%), all in oxides.", "definitions": "Q is the mass-weighted distance along the straight line from the higher charge's minimum (x = 0) to the lower's (x = 1). A charge's relaxation energy is its energy at the other's structure above its own minimum. Its phonon energy is from the cell's curvature along Q about that minimum, and its Huang–Rhys factor counts the phonons in its relaxation. A barrier on the curves is the least classical energy at which the two states meet, with the carrier at its band's edge. Tunnelling or a crossing off the line can make a real activation energy far lower, and a repulsive centre's field adds to it. Marcus's is (released − λ)²/4λ, for the mean relaxation energy λ, where the two are within twofold. A capture is inverted if it releases more than the final charge's relaxation energy. Light's energies are vertical ones, between the level and that band's edge. They're given where they lie in the gap and both charges keep the carrier on the defect, and don't show that it glows. A width is at half height, for a Gaussian. It takes one vibration along the line for all those in the cell, and so is narrower than they would give wherever soft and stiff ones both take part. A cross-section is for direct capture by many phonons alone, into one final structure, and is the coefficient over √(3kT/m), with the density-of-states mass. It leaves out capture through excited or hydrogen-like states, other vibrations, Auger capture and light, so a real one can be far larger. The carrier is taken to be in its band, though many oxides trap holes by themselves. A host's atom between the sites, with an empty site beside it, has sometimes just swung aside by about 1 Å, with its bonds whole. A small v is a vacancy.", "notes_with_values_in_HSE06_unless_they_name_another_method": ["Some of these results are doubtful; see the notes after them."], "band_gap_eV": {"HSE06": 1.35, "DD-r²SCAN": 1.35, "HISS": 1.72, "r²SCAN": 0.96}, "level_above_valence_band_eV": {"HSE06": 0.54, "DD-r²SCAN": 0.58, "HISS": 0.64, "r²SCAN": 0.42}, "distance_between_the_minima_u½Å": {"HSE06": 3.14, "DD-r²SCAN": 2.65, "HISS": 3.01, "r²SCAN": 2.55}, "longest_move_of_an_atom_Å": {"HSE06": 0.13, "DD-r²SCAN": 0.09, "HISS": 0.12, "r²SCAN": 0.09}, "part_of_each_relaxation_energy_from_ions_beyond_the_cell_eV": 0.01, "states": [{"charge": 0, "net_spin_μB": 3, "structure_in_HSE06": "One Pd lies on a 4-fold site of Ga, with 4 As at 2.45 Å.", "relaxation_energy_eV": {"HSE06": 0.16, "DD-r²SCAN": 0.14, "HISS": 0.17, "r²SCAN": 0.12}, "phonon_energy_meV": {"HSE06": 11, "DD-r²SCAN": 12, "HISS": 12, "r²SCAN": 12}, "Huang_Rhys_factor": {"HSE06": 14.0, "DD-r²SCAN": 11.0, "HISS": 14.0, "r²SCAN": 9.6}}, {"charge": -1, "net_spin_μB": 2, "structure_in_HSE06": "One Pd lies on a 4-fold site of Ga, with 4 As at 2.43 to 2.45 Å.", "relaxation_energy_eV": {"HSE06": 0.15, "DD-r²SCAN": 0.14, "HISS": 0.16, "r²SCAN": 0.13}, "phonon_energy_meV": {"HSE06": 11, "DD-r²SCAN": 12, "HISS": 12, "r²SCAN": 12}, "Huang_Rhys_factor": {"HSE06": 13.0, "DD-r²SCAN": 11.0, "HISS": 13.0, "r²SCAN": 9.7}}], "electron_capture": {"reaction": "Pd_Ga(0) + e⁻ → Pd_Ga(-1)", "centre": "neutral", "energy_released_eV": {"HSE06": 0.81, "DD-r²SCAN": 0.76, "HISS": 1.08, "r²SCAN": 0.53}, "barrier_rests_on_an_extended_curve_in": "HSE06, DD-r²SCAN, HISS and r²SCAN", "barrier_on_the_curves_eV": {"HSE06": 0.86, "DD-r²SCAN": 0.67, "HISS": 1.52, "r²SCAN": 0.32}, "Marcus's_barrier_eV": {"HSE06": 0.67, "DD-r²SCAN": 0.7, "HISS": 1.23, "r²SCAN": 0.33}, "emitted_light_eV": {"HSE06": 0.66, "DD-r²SCAN": 0.62, "HISS": 0.92, "r²SCAN": 0.41}, "its_width_at_0_K_eV": {"HSE06": 0.1, "DD-r²SCAN": 0.11, "HISS": 0.1, "r²SCAN": 0.1}, "absorbed_light_that_frees_the_carrier_eV": {"HSE06": 0.97, "DD-r²SCAN": 0.9, "HISS": 1.25, "r²SCAN": 0.66}, "doubts_on_the_cross_section": "In HSE06 the capture releases over three times its relaxation energy, where one vibration gives far too little, and other routes usually take over.", "direct_multiphonon_cross_section_at_300_K_cm²": {"HSE06": "under 1e-24", "DD-r²SCAN": 1.7e-24, "HISS": "under 1e-24", "r²SCAN": 3.8e-20}, "in_HSE06": {"coupling_eV_per_u½Å": 0.0031, "coupling_taken_at": "Pd_Ga(-1)", "Sommerfeld_factor_at_300_K": 1.0}}, "hole_capture": {"reaction": "Pd_Ga(-1) + h⁺ → Pd_Ga(0)", "centre": "attractive", "energy_released_eV": {"HSE06": 0.54, "DD-r²SCAN": 0.58, "HISS": 0.64, "r²SCAN": 0.42}, "barrier_rests_on_an_extended_curve_in": "HSE06, DD-r²SCAN, HISS and r²SCAN", "barrier_on_the_curves_eV": {"HSE06": 0.26, "DD-r²SCAN": 0.47, "HISS": 0.36, "r²SCAN": 0.23}, "Marcus's_barrier_eV": {"HSE06": 0.24, "DD-r²SCAN": 0.35, "HISS": 0.34, "r²SCAN": 0.18}, "emitted_light_eV": {"HSE06": 0.38, "DD-r²SCAN": 0.45, "HISS": 0.47, "r²SCAN": 0.3}, "its_width_at_0_K_eV": {"HSE06": 0.11, "DD-r²SCAN": 0.1, "HISS": 0.12, "r²SCAN": 0.1}, "absorbed_light_that_frees_the_carrier_eV": {"HSE06": 0.7, "DD-r²SCAN": 0.73, "HISS": 0.8, "r²SCAN": 0.55}, "doubts_on_the_cross_section": "In HSE06 the capture releases over three times its relaxation energy, where one vibration gives far too little, and other routes usually take over. An attractive centre often captures much faster through its hydrogen-like states.", "direct_multiphonon_cross_section_at_300_K_cm²": {"HSE06": 6.2e-17, "DD-r²SCAN": 3.1e-19, "HISS": 3e-18, "r²SCAN": 2e-16}, "its_range_among_the_hybrids_in_decades": 2.3, "in_HSE06": {"coupling_eV_per_u½Å": 0.012, "coupling_taken_at": "Pd_Ga(0)", "Sommerfeld_factor_at_300_K": 4.5, "coefficient_at_300_K_cm³_per_s": 9.5e-10, "cross_section_cm²": {"150 K": 1.3e-18, "450 K": 4.3e-16}, "its_activation_energy_near_300_K_eV": 0.14}}, "agreement_between_methods": {"the_level_lies": {"in the gap's lower half": "HSE06, DD-r²SCAN, HISS and r²SCAN"}, "the_lower_barrier_on_the_curves_is": {"the hole's": "HSE06, DD-r²SCAN, HISS and r²SCAN"}, "the_electron's_capture_is": {"inverted": "HSE06, DD-r²SCAN, HISS and r²SCAN"}, "the_hole's_capture_is": {"inverted": "HSE06, DD-r²SCAN, HISS and r²SCAN"}, "range_of_λ_among_the_hybrids_as_percent_of_its_mean": 18}, "atoms_in_HSE06": {"orbital_that_takes_the_carrier": "By Löwdin's projections at x = 0.5 and one k-point, which can make like atoms differ, it has 29% on As1 (mostly p), 25% on Pd1 (mostly d) and 8% on As4 (mostly p), and 7% on the half of the atoms that is furthest from the defect.", "bonds_and_near_distances_that_change_most_Å_from_0_to_-1": ["Ga3–As1 2.454 → 2.399", "As4–Ga1 2.452 → 2.406", "Ga2–As1 2.454 → 2.420", "As1–Ga4 2.454 → 2.420", "As4–Pd1 2.453 → 2.429", "Ga5–As5 2.455 → 2.434"], "columns": "atom | place at x = 0, in Å from the defect's middle | move to x = 1, in Å | moments at x = 0 and 1, in μB | Bader charges likewise", "nearest_atoms": ["Pd1 | 0.00 0.00 0.00 | -0.03 0.03 -0.12 | 0.86 0.70 | -0.12 -0.14", "As1 | -1.42 1.41 -1.42 | -0.08 0.08 0.00 | 0.27 0.05 | -0.58 -0.70", "As2 | 1.41 1.43 1.41 | -0.03 -0.08 -0.03 | 0.27 0.21 | -0.59 -0.57", "As3 | -1.43 -1.41 1.41 | 0.08 0.02 -0.03 | 0.27 0.21 | -0.59 -0.57", "As4 | 1.41 -1.41 -1.43 | 0.05 -0.05 0.09 | 0.27 0.17 | -0.59 -0.61", "Ga1 | 2.82 -2.82 -0.01 | 0.05 -0.05 0.00 | 0.03 0.00 | 0.81 0.81", "Ga2 | -0.01 2.84 -2.84 | -0.06 0.01 0.01 | 0.03 0.02 | 0.81 0.81", "Ga3 | -2.84 2.84 -0.01 | -0.05 0.05 -0.04 | 0.03 0.01 | 0.81 0.81", "Ga4 | -2.84 0.01 -2.84 | -0.01 0.06 0.01 | 0.03 0.02 | 0.81 0.81", "As5 | -4.26 4.26 -1.43 | -0.05 0.05 -0.01 | 0.03 0.00 | -0.81 -0.82", "Ga5 | -5.68 5.67 -0.01 | -0.03 0.03 0.00 | 0.01 0.00 | 0.82 0.81"]}, "curves_in_HSE06": {"columns": "x | Q in u½Å | the cell's energy in eV above its own minimum, of Pd_Ga(0) | of Pd_Ga(-1). Brackets mark a point that the curve leaves out, as one charge's electrons are changing their state there or before it, and a dash one that wasn't obtained.", "points": ["-4.30 | -13.47 | 2.569 | –", "-3.10 | -9.71 | 1.385 | –", "-2.01 | -6.30 | 0.596 | –", "-0.97 | -3.05 | 0.140 | (0.365)", "0.00 | 0.00 | 0.000 | 0.136", "0.25 | 0.78 | 0.009 | 0.078", "0.50 | 1.57 | 0.037 | 0.035", "0.75 | 2.35 | 0.083 | 0.009", "1.00 | 3.14 | 0.147 | 0.000", "2.00 | 6.26 | 0.573 | 0.148", "2.99 | 9.39 | (1.163) | 0.612", "3.98 | 12.49 | – | 1.408", "5.01 | 15.71 | – | 2.602"]}, "host_crystal": {"primitive_cell_Å": ["2.8340 -2.8341 0.0000", "-2.8340 0.0000 -2.8340", "2.8340 2.8341 0.0000"], "supercell_matrix": [[3, 6, 3], [3, 0, 3], [3, 0, -3]], "nearest_image_Å": 17, "means_over_directions_in_r²SCAN": {"optical_permittivity": 11.67, "static_permittivity": 13.6, "mean_longitudinal_optical_phonon_meV": 36}, "masses_of_one_band_and_valley_in_HSE06": {"electron": {"density_of_states": 0.061, "harmonic_mean": 0.061}, "hole": {"density_of_states": 0.58, "harmonic_mean": 0.13}}}, "notes_on_the_results": {"notes_with_values_in_HSE06_unless_they_name_another_method": ["In the search for starts Pd_Ga(0) had another spin within 0.1 eV, so its spin is undecided.", "In the search for starts Pd_Ga(-1) had another spin within 0.1 eV, so its spin is undecided.", "In this host bonds that should be equal can come out slightly unequal. "]}, "run_times": ["HSE06 relaxation and search for lower electronic states in our DFT code, 3 runs (216 atoms): 65 to 87 s each on one H100.", "HSE06 in our DFT code: both charges' relaxations, the points of both curves, and the searches for lower electronic states (216 atoms): 541 s on one H100.", "HSE06 relaxation of the perfect supercell, and band edges in the primitive cell, in our DFT code (216 atoms): 17 s on one H200.", "HSE06 electron–phonon couplings with the band edges in our DFT code (216 atoms): 332 s on one H100.", "DD-r²SCAN in our DFT code: both charges' relaxations, the points of both curves, and the searches for lower electronic states (216 atoms): 590 s on one H100.", "DD-r²SCAN relaxation of the perfect supercell, and band edges in the primitive cell, in our DFT code (216 atoms): 16 s on one H200.", "HISS in our DFT code: both charges' relaxations, the points of both curves, and the searches for lower electronic states (216 atoms): 627 s on one H100.", "HISS relaxation of the perfect supercell, and band edges in the primitive cell, in our DFT code (216 atoms): 28 s on one H200.", "r²SCAN in our DFT code: both charges' relaxations, the points of both curves, and the searches for lower electronic states (216 atoms): 2,925 s on 32 vCPUs (AMD EPYC 9755).", "r²SCAN relaxation of the perfect supercell, and band edges in the primitive cell, in our DFT code (216 atoms): 43 s on 32 vCPUs (Intel Xeon)."]}